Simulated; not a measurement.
{"formula": "Y5V2O12", "space_group": "C2/m", "property": "magnetic ordering temperature, exchange couplings and magnons", "method": {"name": "r²SCAN+U (U = 1 eV on V) fit to collinear orders' energies, with a classical Monte Carlo", "program": "The DFT code and UppASD 6.0.2", "known_error": "On oxides and fluorides with a U it was mostly too low, and came within a quarter of the measured ordering temperature for 7 of 9 in our first test but only 1 of 11 in a second, where it gave 0.1 to 2 times the measured one, and it was far too high for a ferromagnetic iodide."}, "notes": ["These values belong to the calculated collinear order, which may well not be the real one, and another order would have others.", "The Curie–Weiss temperature is much rougher than an ordering temperature, and can have the wrong sign where couplings compete.", "A coupling's neighbours are the number of such pairs that an atom of its first site has, on average.", "With the same couplings, quantum spins S would have mean-field and Curie–Weiss temperatures (S + 1)/S times as large as these classical ones.", "With a U the couplings and magnons may still be too strong. Classical spins order too low, which can hide that in the temperature.", "The remaining notes are on the crystal's structure and ground state.", "r²SCAN+U can choose the wrong magnetic order, or give one to a crystal that really has none.", "A U can give moments to a compound with one d electron that really has none, as it does the metal SrVO₃, and VO₂, whose ions really pair."], "caution": "The crystal's structure or ground state is in some doubt; see the notes after the results.", "values": {"neel_temperature_K": null, "mean_field_temperature_K": null, "curie_weiss_temperature_K": 607, "model_keeps_the_order": true, "magnon_bandwidth_meV": null, "mean_spins_with_what_they_induce_μB": {"V": 0.5}, "chief_couplings": [{"pair": "V–V", "distance_Å": 2.66, "neighbours": 1, "spins": "parallel", "J_meV": 156.3}, {"pair": "V–V", "distance_Å": 3.07, "neighbours": 1, "spins": "parallel", "J_meV": 0.8}, {"pair": "V–V", "distance_Å": 5.73, "neighbours": 2, "spins": "parallel", "J_meV": 0.35}, {"pair": "V–V", "distance_Å": 7.27, "neighbours": 2, "spins": "opposed", "J_meV": -0.41}]}, "structure": {"cell": {"a": 12.128, "b": 5.733, "c": 7.27, "beta": 107.52}, "sites": [["Y", "2a", 0, 0, 0], ["Y", "4i", 0.3068, 0, 0.1421], ["Y", "4i", 0.3113, 0, 0.6699], ["V", "4h", 0, 0.2318, 0.5], ["O", "4i", 0.001, 0, 0.6844], ["O", "4i", 0.4997, 0, 0.323], ["O", "8j", 0.1537, 0.2504, 0.0766], ["O", "8j", 0.1582, 0.2572, 0.5781]], "relaxed_in": "r²SCAN+U (U = 1 eV on V)", "starting_structure": "a calculated one from the Alexandria database"}, "ground_state": {"method": "r²SCAN+U", "program": "dft", "energy_above_hull_meV_per_atom": 11, "magnetic_order": "antiferromagnetic", "kind_of_order_is_decided_in_this_method": false}, "notes_on_the_results": {"notes": ["The couplings are from the energies of collinear orders, with the relaxed crystal held. 14 runs were made, in cells of up to 38 atoms, of which 1 is left out, for moments that changed their sizes or directions. The k-meshes have 48 to 100 points.", "They are fitted to E = −Σ J e·e over pairs of unit vectors, so a positive J favours parallel spins. There are 6 couplings, out to 7.3 Å, which take in those of longer bonds. Of the couplings, 2 are too small to tell from none, and taken as none. The fit misses the energies by 0.03 meV per spin, where those energies span 160 meV per spin.", "All of one atom's couplings add up to: V +159 meV. In such a sum each counts as positive where it favours this order. In the model, parallel spins lie 0.82 meV per spin above this order, with the structure held.", "In the model this order is stable against every small turn, so no spiral, canting or other order lies lower.", "In a classical Monte Carlo (UppASD) it is disordered even at a twenty-fifth of the 614 K of mean field, so no ordering temperature or magnons are given. Its couplings of over a twentieth of the strongest join the spins only into small groups.", "The remaining notes are on the crystal's structure and ground state.", "The magnetic order is undecided, since the lowest states are too close to rank with confidence.", "The gap depends on the order: in r²SCAN+U and on the same k-points, another state, with a net moment of 1.0 μB per formula unit, has a gap that is 0.13 eV narrower."]}, "run_times": {"this_property": ["r²SCAN+U single point, 14 runs (spin-polarised): from 19 s (38 atoms, 50 k-points) to 96 s (38 atoms, 48 k-points) on 16 vCPUs, summing to 9.1 min.", "UppASD, classical Heisenberg Monte Carlo temperature scan with the model's ground state and spin waves (4 spins and 12 couplings per cell, supercells of some thousands of spins): 11 s on 16 vCPUs (AMD EPYC).", "Together these used 2.5 vCPU-hours."]}}